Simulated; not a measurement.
{"formula": "GaGeO3", "space_group": "P-31m", "property": "point defect", "of": {"defect": "F on O's site"}, "method": {"name": "r²SCAN supercell at one k-point, searched from several starting structures in PBEsol, corrected for its size, and set against HSE06's band edges", "program": "VASP 6.6.1, with our DFT code for the band edges and the permittivity, and pydefect 0.10.1 for the correction"}, "notes": ["Charges from +1 to −1 were calculated, in a supercell of 80 atoms whose images lie 9.9 Å apart. There, at one mean-value k-point, away from Γ, VASP relaxed twelve defect structures with PBEsol, and then, with r²SCAN, the best at each charge that the defect held. A relaxation stops, often at its first step in the second functional, once it is predicted to gain under 4 meV more in the first or 8 meV in the second, and that gain is counted. One that runs out of steps may have up to 50 meV left. The size correction (after Kumagai and Oba) uses a static permittivity of 8.2 to 11.0 by axis.", "The remaining notes are on the crystal's structure and ground state.", "The gap in r²SCAN is typically 20 to 30% too narrow, by our tests."], "caution": "Some of these results are doubtful; see the notes after them.", "structure": {"cell": {"a": 4.956, "c": 5.845}, "sites": [["Ga", "2c", "1/3", "2/3", 0], ["Ge", "2e", 0, 0, 0.2933], ["O", "6k", 0.3378, 0, 0.1868]], "relaxed_in": "r²SCAN", "starting_structure": "a calculated one from the Alexandria database"}, "values": {"host_band_gap_eV": 3.93, "stable_charges": null, "transition_levels": [{"charges": "+1/0", "above_valence_band_eV": null, "below_conduction_band_eV": null}, {"charges": "0/-1", "above_valence_band_eV": null, "below_conduction_band_eV": null}], "formation_energy_with_fermi_level_at_valence_band_top_eV": {"+1": -1.51, "0": null, "-1": 5.09}, "formation_energy_with_fermi_level_in_mid_gap_eV": 0.46, "growth_for_these_energies": {"favours_the_defect": "most", "chemical_potentials_from_elements_at_0_K_eV": {"F": -3.67, "O": -2.73}, "in_equilibrium_with": ["the phases into which the crystal would decompose, in its place", "elemental Ge", "solid Ga₂O₃ from the Materials Project", "solid GeO₂ from the Materials Project", "solid Ga₂GeO₄F₂ (structure by analogy)"]}, "unpaired_electrons": {"+1": 0, "0": 1, "-1": 0}}, "ground_state": {"method": "r²SCAN", "program": "our DFT code", "energy_above_hull_meV_per_atom": 44, "magnetic_order": "none"}, "notes_on_the_results": {"notes": ["Aligned by the mean electrostatic potential, HSE06's valence-band top lies 0.60 eV below r²SCAN's, and its conduction-band bottom 0.32 eV above r²SCAN's, whose gap is 3.01 eV with the supercell's settings. Unless it is said below, a deep level stays put while those edges move, so its depth changes by that edge's shift.", "The charges' crossing (+1/−1) lies 3.30 eV above the valence-band top.", "At a charge of +1, it has 1 Ge at 1.92 Å and 2 Ga at 2.19 Å, where O had 1 Ge at 1.79 Å and 2 Ga at 1.97 Å. At a charge of −1, it has 2 Ga at 1.94 Å, where O had 1 Ge at 1.79 Å and 2 Ga at 1.97 Å (of which 1 Ge is now 3.47 Å away), and one Ge atom has moved 1.7 Å away from the defect's site. At a charge of 0 the defect has the localised electron. 37% of its orbital is on one Ge, with 13% on another Ge, 19% in all on two O and 9% on one F nearby. The first Ge's 2 bonds to O, of 1.76 Å, lengthen by 0.06 Å, its bond to F, of 1.92 Å, lengthens by 0.38 Å, and its bond to Ge, of 2.38 Å, lengthens by 0.03 Å.", "These energies put the crystal 44 meV per atom above its competing phases of other formulas, so it is taken as level with them, which narrows the chemical potentials' range or fixes them.", "The following capture's numbers are only for information, and aren't settled, since the energy of one of its two charges isn't. At a charge of 0 the defect can capture a hole from the valence-band top, which frees 3.16 eV. The atoms then move, by 3.4 amu^½ Å in mass-weighted distance, and give 1.56 eV to phonons, so the emission peaks at 1.60 eV. Of that relaxation, 0.27 eV is the correction for the cell's size, mostly for the ions' polarisation beyond it. The motion and its forces are only those within the cell. By the forces that set off that motion, the phonons' mean energy is 52 meV, and so the Huang–Rhys factor is 30. That makes the band 0.67 eV wide at half its height in the cold, and 0.77 eV at 300 K. The two states' parabolas cross 0.41 eV up, which is the classical barrier to capture without light. Any error in HSE06's gap passes into these energies.", "At a charge of 0 the electron is loosely trapped. In our tests such ones came out up to 1.1 eV deeper than in HSE06, so that charge's energy and levels aren't settled.", "These numbers aren't settled, and are only for information. The charges that came out stable are +1, 0 and −1. With the Fermi level at the valence-band top, the formation energy came out at 1.66 eV at a charge of 0. A localised carrier's energy is from an orbital of the distorted cell without it, and moves with its band edge from r²SCAN to HSE06. Counted from the valence-band top, the runs put the level (+1/0) at 3.16 eV and the level (0/−1) at 3.43 eV.", "F₂ and O₂ are taken as no richer than at 1000 K and 1 bar, and all else is at 0 K. With the Fermi level less than 1.51 eV above the valence-band top its energy is below zero, so it would form until it had pushed the Fermi level back.", "Only the nearest neighbours are listed, so longer bonds may be left out. HSE06 often makes so wide a gap too narrow, by a few tenths of an eV or, in the widest, by over 2 eV, so levels may lie further from one edge or both than is given, and one just inside the true gap may be missed. The edges' error also passes into the formation energies of charged states, and of those with a shallow or localised carrier."], "on_the_method": {"known_error": "Twenty donors' levels were 0.15 eV from measured ones on average, but the seven deeper than 0.1 eV were 0.4 off and the worst 1.4; formation energies were 0.5 eV off for Schottky and Frenkel pairs, nearly all in halides, and a like calculation of neutral oxygen vacancies was 0.8 eV off."}}, "run_times": {"this_property": ["Our DFT code, r²SCAN single point (10 atoms, 81 k-points): 6 s on 4 vCPUs (Intel Xeon Platinum 8259CL).", "Our DFT code, HSE06 single point with band energies (10 atoms, 81 k-points, bands at 2 k-points): 30 s on 16 vCPUs (AMD EPYC).", "Our DFT code, r²SCAN single point with band energies (10 atoms, 180 k-points, bands at 4 k-points): 7 s on 4 vCPUs (AMD EPYC).", "Our DFT code, r²SCAN DFPT Γ-point phonons, permittivity and Born charges with their ground state (10 atoms, 81 k-points, further k-points of its own for the field's response): 43 s on 4 vCPUs (AMD EPYC 9R45).", "pydefect, finite-size charge corrections, 17 runs: 2 to 4 s each on 4 vCPUs, summing to 41 s.", "Its runs, timed or not, include those on the perfect crystal, and any on an element, but not those behind its hull of competing phases."]}}